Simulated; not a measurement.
{"formula": "AgTaO3", "space_group": "Cmcm", "property": "orbital make-up of the electronic states", "method": {"name": "r²SCAN, with Löwdin's projections of the states", "program": "our DFT code", "known_error": "In our tests on 61 crystals, our DFT code and VASP agreed within 0.05 eV on a centre and 1 point on a share nine times in ten, but another choice of orbitals often changes a share by 10 to 60% of itself, and typically moves a centre by 0.1 eV, or by 0.3 for an early metal's d and 0.7 for a metal's p."}, "notes": ["Our DFT code projects the states on free atoms' orbitals, made orthogonal by Löwdin's method, and our own script averages over energy, so counts and shares are approximate.", "A shell's centre is the mean energy of the middle 80% of its filled states, over all its element's atoms, and its marks are the means around their 10% and 90% points. Its count includes its share of the bonds, so a formally empty shell has one too.", "What a shell has below the lowest energy that is counted, as in the 2s bands of N, O and F, is left out, so its count can be short.", "Energies are from the valence-band top, and states are counted down to −12 eV. A shell may have gaps between its marks, so its centre is a mean and needn't be a level. Weight in a distant band can pull a mark far out, and the centre too.", "The shares of the highest filled and the lowest empty state are means over any states that are degenerate with them. Those within 0.3 eV can differ, since a flatter band nearby can outweigh that state.", "The rest of the states lies in shells that aren't named, such as most elements' outer s, or in no orbital, as between the atoms. Most metals' empty p shells aren't projected on, so their neighbours' counts and shares take in part of that weight.", "These states are calculated without spin–orbit coupling, which would split Ta 5d.", "The remaining notes are on the crystal's structure and ground state.", "r²SCAN puts Cu's and Ag's filled d levels too high, so such a compound's gap is typically 0.8 to 1.5 eV too narrow, and can close."], "values": {"filled_shells": {"Ag 4d": {"electrons_per_atom": 9.9, "centre_eV": -1.36, "lower_mark_eV": -3.2, "upper_mark_eV": -0.3}, "Ta 5d": {"electrons_per_atom": 2.3, "centre_eV": -4.68, "lower_mark_eV": -6.1, "upper_mark_eV": -2.0}, "O 2p": {"electrons_per_atom": 5.0, "centre_eV": -3.23, "lower_mark_eV": -5.7, "upper_mark_eV": -0.6}}, "shares_within_0.3_eV_of_the_valence_band_top_percent": {"Ag 4d": 53, "O 2p": 44, "Ta 5d": 2, "the rest": 1}, "shares_within_0.3_eV_of_the_conduction_band_bottom_percent": {"Ta 5d": 95, "O 2p": 3, "Ag 4d": 1, "the rest": 1}, "shares_of_the_highest_filled_state_percent": {"Ag 4d": 56, "O 2p": 43, "the rest": 1}, "shares_of_the_lowest_empty_state_percent": {"Ta 5d": 100}}, "structure": {"cell": {"a": 7.813, "b": 7.874, "c": 7.878}, "sites": [["Ag", "4c", 0, 0.0039, 0.25], ["Ag", "4c", 0, 0.5056, 0.25], ["Ta", "8d", 0.25, 0.25, 0], ["O", "8e", 0.2136, 0, 0], ["O", "8f", 0, 0.2845, 0.0337], ["O", "8g", 0.216, 0.7445, 0.25]], "relaxed_in": "r²SCAN", "starting_structure": "a calculated one from the Open Quantum Materials Database"}, "ground_state": {"method": "r²SCAN", "program": "our DFT code", "energy_above_hull_meV_per_atom": 0, "magnetic_order": "none"}, "run_times": {"this_property": ["Our DFT code, r²SCAN single point with density of states (20 atoms, 100 k-points, 700-point k-mesh for the density of states): 31 s on 16 vCPUs (Intel Xeon)."]}}